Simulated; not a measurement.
{"property": "how strain changes a hop's barrier", "host": "wurtzite ZnO", "formula": "ZnO", "defect": "an interstitial He", "symbol": "He_i", "method": "Plane-wave PAW DFT, in a supercell of 140 sites with one k-point away from Γ, Gaussian smearing of 0.01 eV and no symmetry, at 0 K and without vibrations, dispersion or spin–orbit coupling. The starts are the lowest form and the highest saddle of the lowest path for long-range travel that a search with elastic bands had found in r²SCAN, without strain and with an older build. r²SCAN relaxed the atoms to 0.005 eV/Å without strain, and to 0.01 at each strain of the series. The saddle, to twice those forces, came from a minimum-mode search that tested its curvature and order once but not its ends, and was mostly followed by relaxations across that mode and our own Newton steps along it. HSE06 and PBEsol each moved the atoms again, without strain. Each method has its own lattice and elastic constants, and its cutoff's middle is 570 eV in r²SCAN, 510 eV in HSE06 and 510 eV in PBEsol. Each relaxed cell was searched for lower electronic states. A strained one starts from the unstrained structure and magnetic order, so another form may come lower under strain. Dipoles come from the stress less the perfect supercell's, averaged over the defect's own symmetry.", "known_error": "This kind missed its check against measurements. The main methods missed five measured migration volumes, all small, by 93% of their mean size on average. Only one was in a host with a gap, germanium, where r²SCAN has the right sign but over twice the size. No saddle's anisotropy was checked. A migration volume can depend on the supercell's size, mostly in oxides and Ge. In r²SCAN a larger supercell changed 13 of 77 migration volumes by over 10% and 0.5 Å³, with a median of 19% among those. Ten of them were among the 32 in oxides, and two among the five in Ge.", "definitions": "Strain and stress are positive in tension. The conventional cell's a lies along x and its b in the plane of x and y, and tensors are listed as xx, yy, zz, yz, xz and xy. The elastic dipole is minus the formation energy's slope in the strain, with the atoms' chemical potentials fixed. The relaxation volume is that energy's slope in the pressure, where 1 Å³ is 6.24 meV/GPa. It's the crystal's change of volume at a fixed number of sites. An atom's listed neighbours are only its nearest, and may leave out bonds that are over about a tenth longer. The barrier is the saddle's energy over the lowest form's, which needn't lie beside it, and leaves out the defect's formation. The migration dipole is the saddle's less the mean over the lowest form's orientations, and a positive migration volume means that pressure raises the barrier. Under biaxial strain the crystal is a film on the named plane with a free face, and under uniaxial stress a bar along the named direction with free sides, both by linear elasticity.", "notes": ["This charge needn't be the stable one at a given Fermi level.", "Without strain, one such path runs only along one line, or any equivalent one, and the search found none as low that spreads further."], "host_crystal": {"space_group": "P6_3mc", "a_b_c_Å": {"r²SCAN": [3.236, 3.236, 5.211], "HSE06": [3.249, 3.249, 5.221], "PBEsol": [3.23, 3.23, 5.213]}, "volume_per_atom_Å3": {"r²SCAN": 11.81, "HSE06": 11.94, "PBEsol": 11.77}, "bulk_modulus_GPa": {"r²SCAN": 150, "HSE06": 145, "PBEsol": 145}, "elastic_constants_in_r²SCAN_GPa": {"C11": 210, "C12": 130, "C13": 113, "C33": 222, "C44": 38, "C66": 40}, "band_gap_eV": {"r²SCAN": 1.26, "HSE06": 2.52, "PBEsol": 0.72}, "gap_under_pressure_meV_per_GPa": {"r²SCAN": 10.3, "HSE06": 16.1, "PBEsol": 9.9}}, "lowest_form": {"charge": 0, "net_spin_μB": 0, "structure_in_r²SCAN": {"point_group_within_0.1_Å": "3m", "in_words": "One He lies between the sites, with 3 Zn at 2.14 to 2.15 Å, 3 O at 2.20 to 2.21 Å, 3 O at 2.40 Å and 3 Zn at 2.54 Å.", "nearest_atoms_Å": ["He 0.00 0.00 0.00", "Zn 0.00 1.94 -0.91", "Zn 1.68 -0.97 -0.91", "Zn -1.68 -0.97 -0.91", "O 1.65 -0.95 1.10", "O 0.00 1.91 1.10", "O -1.65 -0.95 1.10", "O 1.61 0.93 -1.50", "O -1.61 0.93 -1.50", "O 0.00 -1.86 -1.51", "Zn 1.62 0.93 1.72", "Zn -1.62 0.93 1.72", "Zn 0.00 -1.87 1.72"]}, "Bader_charges_and_volumes_in_r²SCAN": "He -0.05 e and 4.7 Å³; the perfect host's O -1.29 e and 13.1 Å³; the perfect host's Zn +1.29 e and 10.5 Å³", "elastic_dipole_eV": {"r²SCAN": [3.4, 3.4, 2.0, 0.0, 0.0, 0.0], "HSE06": [3.3, 3.3, 2.0, 0.0, 0.0, 0.0], "PBEsol": [3.2, 3.2, 1.9, 0.0, 0.0, 0.0]}, "relaxation_volume_Å3": {"r²SCAN": 3.1, "HSE06": 3.2, "PBEsol": 3.1}}, "saddle": {"charge": 0, "net_spin_μB": 0, "structure_in_r²SCAN": {"point_group_within_0.1_Å": "3m", "in_words": "One He lies between the sites, with 3 O at 2.00 Å and 3 Zn at 2.00 to 2.01 Å.", "nearest_atoms_Å": ["He 0.00 0.00 0.00", "O 0.00 1.99 -0.18", "O 1.72 -1.00 -0.18", "Zn -1.70 0.98 0.40", "O -1.72 -1.00 -0.18", "Zn 1.70 0.98 0.40", "Zn 0.00 -1.97 0.40"]}, "Bader_charges_and_volumes_in_r²SCAN": "He -0.06 e and 4.7 Å³", "elastic_dipole_eV": {"r²SCAN": [6.4, 6.4, 1.1, 0.0, 0.0, 0.0], "HSE06": [6.4, 6.4, 1.1, 0.0, 0.0, 0.0], "PBEsol": [6.2, 6.2, 1.0, 0.0, 0.0, 0.0]}, "relaxation_volume_Å3": {"r²SCAN": 4.9, "HSE06": 5.0, "PBEsol": 4.9}}, "hop": {"largest_moves_between_its_ends": "He by (0.0, 0.0, -2.6) Å", "barrier_eV": {"r²SCAN": 0.93, "HSE06": 0.91, "PBEsol": 0.88}, "migration_dipole_eV": {"r²SCAN": [3.0, 3.0, -1.0, 0.0, 0.0, 0.0], "HSE06": [3.1, 3.1, -0.9, 0.0, 0.0, 0.0], "PBEsol": [3.0, 3.0, -0.8, 0.0, 0.0, 0.0]}, "migration_volume_Å3": {"r²SCAN": 1.8, "HSE06": 1.8, "PBEsol": 1.8}, "slopes_of_the_barrier": {"meV_per_%_of_biaxial_strain": {"(0 0 1)": {"r²SCAN": -71, "HSE06": -70, "PBEsol": -67}}, "meV_per_%_of_strain_under_uniaxial_stress": {"[1 0 0]": {"r²SCAN": -19, "HSE06": -20, "PBEsol": -18}}}, "classical_rates_with_an_assumed_prefactor_of_1e13_per_s": {"at_400_°C": {"log10_of_hops_per_s": {"r²SCAN": 6.1, "HSE06": 6.2, "PBEsol": 6.4}, "factor_at_1_GPa_of_pressure": {"r²SCAN": 0.83, "HSE06": 0.82, "PBEsol": 0.82}, "range_of_the_methods_in_decades": 0.4}}}, "agreement_of_the_methods": "Each of the defect's volumes and slopes has 3 methods. Of the 5 that aren't close to zero, they agree on every sign, and their range is a median 4% of the largest size.", "series_in_r²SCAN": {"hydrostatic_pressure": {"volume_change_%": [-1.5, 0.0, 1.5], "pressure_GPa": [2.33, 0.0, -2.17], "lowest_form": {"change_in_formation_energy_meV": [44, 0, -43], "mean_distance_from_He_to_its_3_nearest_Zn_Å": [2.135, 2.144, 2.153]}, "saddle": {"change_in_formation_energy_meV": [69, 0, -68], "mean_distance_from_He_to_its_3_nearest_O_Å": [1.988, 1.997, 2.006]}, "barrier_eV": [0.953, 0.928, 0.903]}, "biaxial_strain_on_(0 0 1)": {"strain_%": [-2.0, -1.0, 0.0, 1.0, 2.0], "stress_GPa": [-4.6, -2.27, 0.0, 2.19, 4.27], "volume_change_per_unit_strain": 0.98, "lowest_form": {"change_in_formation_energy_meV": [101, 49, 0, -46, -90], "mean_distance_from_He_to_its_3_nearest_Zn_Å": [2.111, 2.127, 2.144, 2.161, 2.177]}, "saddle": {"change_in_formation_energy_meV": [241, 119, 0, -115, -227], "mean_distance_from_He_to_its_3_nearest_O_Å": [1.97, 1.983, 1.997, 2.011, 2.027]}, "barrier_eV": [1.069, 0.998, 0.928, 0.859, 0.791]}, "uniaxial_stress_along_[1 0 0]": {"strain_%": [-1.0, 0.0, 1.0], "stress_GPa": [-1.21, 0.0, 1.18], "volume_change_per_unit_strain": 0.26, "lowest_form": {"change_in_formation_energy_meV": [14, 0, -12], "mean_distance_from_He_to_its_3_nearest_Zn_Å": [2.14, 2.144, 2.148]}, "saddle": {"change_in_formation_energy_meV": [32, 0, -30], "mean_distance_from_He_to_its_3_nearest_O_Å": [1.993, 1.997, 2.001]}, "barrier_eV": [0.947, 0.928, 0.91]}}, "run_times": ["r²SCAN relaxation and search for lower states of the perfect supercell, in the DFT code (140 atoms): 112 s on 8 vCPUs (AMD EPYC).", "r²SCAN relaxation and search for lower states, in the DFT code (141 atoms): 147 s on 8 vCPUs (AMD EPYC).", "r²SCAN relaxations and searches for lower states under strain of the perfect supercell, in the DFT code, 3 runs (140 atoms): 156 to 310 s each on 8 vCPUs (AMD EPYC).", "r²SCAN relaxations and searches for lower states under strain, in the DFT code (141 atoms): 1,538 s on 8 vCPUs (Intel Xeon).", "r²SCAN saddle search and search for lower states, in the DFT code (141 atoms): 540 s on 8 vCPUs (AMD EPYC).", "r²SCAN saddle searches and searches for lower states under strain, in the DFT code (141 atoms): 2,397 s on 8 vCPUs (Intel Xeon).", "HSE06 relaxation and search for lower states of the perfect supercell, in the DFT code (140 atoms): 24 s on one H200.", "HSE06 relaxation and search for lower states, in the DFT code (141 atoms): 25 s on one H100.", "HSE06 saddle search and search for lower states, in the DFT code (141 atoms): 26 s on one H100.", "PBEsol relaxation and search for lower states of the perfect supercell, in the DFT code (140 atoms): 54 s on 8 vCPUs (AMD EPYC).", "PBEsol relaxation and search for lower states, in the DFT code (141 atoms): 80 s on 8 vCPUs (AMD EPYC).", "PBEsol saddle search and search for lower states, in the DFT code (141 atoms): 261 s on 8 vCPUs (Intel Xeon)."]}